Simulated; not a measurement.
{"material": "amorphous Hf₂P₂O₉ on GaSb", "family": "amorphous insulators on silicon, germanium and other cubic channels", "design": {"channel": "GaSb", "host": "Hf", "guest": "P", "share": 0.5, "nitrogen": 0}, "what": "one periodic stack of amorphous Hf₂P₂O₉ and GaSb(001), with two interfaces", "formula": "Ga48Hf24O120P24Sb40", "method": "A stack is periodic, with two abrupt interfaces on GaSb(001), and has no native oxide, interlayer, hydrogen or fixed charge. Both of the channel's faces end in Ga. The insulator has just enough extra anions to take the electrons of the faces' cut bonds. The insulator was melted and quenched between the faces by the learned potential PET-MAD, with every mass set to 25 u, under restraints that keep the channel whole, its back bonds free of anions, the anions apart and the film unpolarised. Then r²SCAN relaxed it for up to about eight steps at one k-point, with the channel's inner planes held, and lined up the two sides by the potentials at their atoms. The insulator's edges are medians over 6 cells of the glass alone, which PET-MAD quenched and r²SCAN relaxed. They are from PBE0 with 1/ε∞ of exact exchange, in one snapshot of PET-MAD's zero-point and 300 K vibrations. The channel's edges are HSE06's at r²SCAN's lattice, with the valence edge raised as spin–orbit coupling raises r²SCAN's. The code is our DFT code, but for the channel's lattice and spin–orbit shift and the glass's ε∞, which are VASP's.", "check_against_measurements": {"summary": "This method failed its check, against internal photoemission from one group on 12 channels and photoemission from seven groups on silicon. Between channels, a change in the insulator's conduction edge over the channel's valence edge was 0.68 eV off (root mean square), where 0.5 was allowed and predicting no change gives 0.70. A change of insulator was 0.69 eV off for electrons, against 0.64, and 0.87 for holes, against 0.92. Without silica, both were about twice as far off as predicting no change. Against internal photoemission, the conduction edges of insulators other than silica lay 0.5 eV too low on silicon, on average, and 0.5 eV too high on germanium. Barriers for holes were 0.7 eV too high on average, and Al₂O₃'s and HfO₂'s on silicon 0.9 to 2.3 eV too high. Nine of the alloy channels weren't compared, SiGe among them. The channel's gap, which the barrier for electrons subtracts, is unchecked, as are the density, the permittivity and the bonds.", "properties": {}}, "caveats": ["The potential feels no long-range field, and it sets where the ions near the interface end up, and so the interface's dipole. Melting eight pairs again in r²SCAN moved their mean barriers by up to 0.7 eV, and the standard errors leave that out.", "A stack has a gap if r²SCAN gives it over 0.3 eV at its one k-point. The others are averaged in, and the mean is unsound if they are the majority.", "By our own rule, a cell is partly crystallised if its cations' strongest Bragg peak is over half a perfect crystal's. Glassy ones have 0.15 to 0.4 of it, and some lie between.", "The hybrid's gaps of these glasses can miss those of real films by about 2 eV either way. Silica's is 9.9 eV against a measured 8.9 (Afanas'ev and Stesmans, 2000)."], "this_stack": {"electron_barrier_ev": 2.682, "hole_barrier_ev": 5.121, "r2scan_gap_at_one_k_point_ev": 1.052}, "mean_of_all_stacks": {"electron_barrier_ev": 3.108, "hole_barrier_ev": 4.695, "percent_with_a_gap": 80.0}, "partly_crystallised": false, "strongest_bragg_peak_of_the_cations": 0.256, "mean_atom_of_the_channel_faces": {"bonds_to_insulator_anions": 2.125, "bonds_to_insulator_cations": 0.0, "bonds_along_the_face": 0.0, "share_with_under_four_bonds": 0.062}, "largest_force_left_ev_angstrom": 0.077, "quench_ps": 14.1, "structure_from_learned_potential": {"lattice_angstrom": [[12.272, 0.0, 0.0], [0.0, 12.272, 0.0], [0.0, 0.0, 34.712]], "sites_fractional": [["Ga", 0.9922, 0.9742, 0.445], ["Ga", 0.2368, 0.2594, 0.4282], ["Ga", 0.0109, 0.5527, 0.458], ["Ga", 0.196, 0.7331, 0.4544], ["Ga", 0.4848, 0.0526, 0.448], ["Ga", 0.7405, 0.2335, 0.4349], ["Ga", 0.5006, 0.5148, 0.4524], ["Ga", 0.7643, 0.7806, 0.4418], ["Sb", 0.1032, 0.3951, 0.3978], ["Sb", 0.3713, 0.1294, 0.3901], ["Sb", 0.1296, 0.8699, 0.3985], ["Sb", 0.3702, 0.6289, 0.4037], ["Sb", 0.624, 0.3848, 0.4006], ["Sb", 0.8824, 0.1145, 0.3979], ["Sb", 0.6171, 0.8925, 0.4004], ["Sb", 0.8739, 0.6243, 0.4014], ["Ga", 0.0047, 0.2539, 0.3541], ["Ga", 0.2488, 0.9957, 0.3521], ["Ga", 0.9982, 0.7474, 0.3549], ["Ga", 0.2525, 0.4999, 0.3567], ["Ga", 0.5056, 0.256, 0.3528], ["Ga", 0.7469, 0.9958, 0.3535], ["Ga", 0.5028, 0.7474, 0.358], ["Ga", 0.7524, 0.5008, 0.3543], ["Sb", 0.125, 0.125, 0.3093], ["Sb", 0.375, 0.375, 0.3093], ["Sb", 0.125, 0.625, 0.3093], ["Sb", 0.375, 0.875, 0.3093], ["Sb", 0.625, 0.125, 0.3093], ["Sb", 0.875, 0.375, 0.3093], ["Sb", 0.625, 0.625, 0.3093], ["Sb", 0.875, 0.875, 0.3093], ["Ga", 0.0, 0.0, 0.2652], ["Ga", 0.25, 0.25, 0.2652], ["Ga", 0.0, 0.5, 0.2652], ["Ga", 0.25, 0.75, 0.2652], ["Ga", 0.5, 0.0, 0.2652], ["Ga", 0.75, 0.25, 0.2652], ["Ga", 0.5, 0.5, 0.2652], ["Ga", 0.75, 0.75, 0.2652], ["Sb", 0.125, 0.375, 0.221], ["Sb", 0.375, 0.125, 0.221], ["Sb", 0.125, 0.875, 0.221], ["Sb", 0.375, 0.625, 0.221], ["Sb", 0.625, 0.375, 0.221], ["Sb", 0.875, 0.125, 0.221], ["Sb", 0.625, 0.875, 0.221], ["Sb", 0.875, 0.625, 0.221], ["Ga", 0.0, 0.25, 0.1768], ["Ga", 0.25, 0.0, 0.1768], ["Ga", 0.0, 0.75, 0.1768], ["Ga", 0.25, 0.5, 0.1768], ["Ga", 0.5, 0.25, 0.1768], ["Ga", 0.75, 0.0, 0.1768], ["Ga", 0.5, 0.75, 0.1768], ["Ga", 0.75, 0.5, 0.1768], ["Sb", 0.125, 0.125, 0.1326], ["Sb", 0.375, 0.375, 0.1326], ["Sb", 0.125, 0.625, 0.1326], ["Sb", 0.375, 0.875, 0.1326], ["Sb", 0.625, 0.125, 0.1326], ["Sb", 0.875, 0.375, 0.1326], ["Sb", 0.625, 0.625, 0.1326], ["Sb", 0.875, 0.875, 0.1326], ["Ga", 0.0059, 0.9956, 0.0898], ["Ga", 0.2503, 0.249, 0.0909], ["Ga", 0.9982, 0.5015, 0.0892], ["Ga", 0.2528, 0.7495, 0.0877], ["Ga", 0.502, 0.9965, 0.0876], ["Ga", 0.7473, 0.2516, 0.0872], ["Ga", 0.5108, 0.4916, 0.088], ["Ga", 0.7513, 0.748, 0.0896], ["Sb", 0.1161, 0.3643, 0.0484], ["Sb", 0.3808, 0.1334, 0.0475], ["Sb", 0.1374, 0.8842, 0.0441], ["Sb", 0.3867, 0.6241, 0.0453], ["Sb", 0.6327, 0.3769, 0.0389], ["Sb", 0.868, 0.1088, 0.0483], ["Sb", 0.6314, 0.8673, 0.0426], ["Sb", 0.8793, 0.6311, 0.0458], ["Ga", 0.018, 0.2042, 0.0095], ["Ga", 0.2491, 0.0307, 0.0012], ["Ga", 0.9788, 0.7868, 0.0066], ["Ga", 0.2735, 0.4634, 0.0137], ["Ga", 0.4712, 0.2759, 0.9999], ["Ga", 0.7827, 0.9648, 0.9995], ["Ga", 0.5582, 0.7034, 0.0006], ["Ga", 0.7611, 0.5161, 0.9973], ["O", 0.904, 0.8497, 0.6607], ["O", 0.2923, 0.9984, 0.7986], ["O", 0.7602, 0.02, 0.5273], ["O", 0.6623, 0.8827, 0.604], ["O", 0.3238, 0.5331, 0.697], ["O", 0.4104, 0.1229, 0.654], ["Hf", 0.0511, 0.0452, 0.7349], ["P", 0.2709, 0.5316, 0.6032], ["Hf", 0.122, 0.1952, 0.9323], ["Hf", 0.8723, 0.6735, 0.6724], ["O", 0.7239, 0.1879, 0.4851], ["O", 0.7173, 0.5687, 0.8951], ["O", 0.1751, 0.1501, 0.4602], ["Hf", 0.4918, 0.84, 0.5856], ["Hf", 0.4601, 0.9907, 0.8226], ["O", 0.9661, 0.9002, 0.7538], ["Hf", 0.6233, 0.2813, 0.9181], ["O", 0.4661, 0.9096, 0.7693], ["O", 0.1256, 0.0718, 0.8959], ["P", 0.185, 0.3002, 0.7291], ["Hf", 0.9492, 0.8173, 0.5947], ["O", 0.151, 0.5945, 0.4564], ["P", 0.1031, 0.1406, 0.4958], ["O", 0.6207, 0.9878, 0.8257], ["P", 0.0283, 0.8186, 0.8572], ["O", 0.5095, 0.2097, 0.9537], ["O", 0.1356, 0.3549, 0.9456], ["P", 0.9709, 0.777, 0.4966], ["O", 0.8645, 0.736, 0.7283], ["O", 0.0612, 0.6056, 0.9105], ["O", 0.3677, 0.4813, 0.8036], ["O", 0.1907, 0.4897, 0.6331], ["O", 0.4714, 0.1557, 0.8105], ["Hf", 0.406, 0.6712, 0.6695], ["O", 0.9153, 0.855, 0.8493], ["P", 0.7648, 0.4909, 0.8643], ["P", 0.4692, 0.2527, 0.8377], ["O", 0.7495, 0.9504, 0.8978], ["O", 0.5068, 0.3986, 0.4879], ["O", 0.6207, 0.7168, 0.7104], ["O", 0.6679, 0.7848, 0.8619], ["O", 0.54, 0.347, 0.8244], ["Hf", 0.057, 0.545, 0.856], ["O", 0.4473, 0.6151, 0.7603], ["O", 0.4935, 0.198, 0.4699], ["O", 0.5636, 0.6037, 0.4915], ["P", 0.5711, 0.1086, 0.5797], ["O", 0.6966, 0.4919, 0.828], ["O", 0.0345, 0.0371, 0.4925], ["O", 0.7812, 0.8448, 0.7831], ["O", 0.7038, 0.0331, 0.962], ["O", 0.3821, 0.9534, 0.4685], ["Hf", 0.4218, 0.4046, 0.698], ["Hf", 0.4075, 0.1024, 0.9197], ["O", 0.315, 0.8233, 0.5971], ["O", 0.3491, 0.3363, 0.4521], ["O", 0.2423, 0.7147, 0.6535], ["O", 0.4835, 0.7098, 0.9536], ["O", 0.233, 0.5362, 0.9687], ["O", 0.3084, 0.7689, 0.4885], ["Hf", 0.5367, 0.4827, 0.7882], ["Hf", 0.3291, 0.6539, 0.9505], ["O", 0.1755, 0.9524, 0.7265], ["O", 0.2901, 0.2301, 0.922], ["O", 0.7664, 0.374, 0.8855], ["O", 0.1707, 0.5491, 0.8128], ["O", 0.0711, 0.3473, 0.5555], ["O", 0.5229, 0.2095, 0.599], ["O", 0.1103, 0.806, 0.6074], ["O", 0.3191, 0.2393, 0.6012], ["O", 0.1371, 0.1274, 0.9861], ["P", 0.679, 0.0341, 0.9184], ["P", 0.5569, 0.7491, 0.8472], ["O", 0.5699, 0.7392, 0.5467], ["O", 0.0692, 0.7247, 0.9687], ["Hf", 0.1485, 0.5383, 0.6888], ["O", 0.3515, 0.2905, 0.8444], ["O", 0.8689, 0.4685, 0.965], ["O", 0.1205, 0.8949, 0.8459], ["O", 0.5094, 0.7979, 0.4801], ["O", 0.1153, 0.3902, 0.7103], ["O", 0.5021, 0.0101, 0.5855], ["O", 0.948, 0.0348, 0.6863], ["O", 0.3883, 0.7796, 0.7151], ["O", 0.9389, 0.6592, 0.4906], ["O", 0.5577, 0.4251, 0.9219], ["P", 0.4146, 0.2185, 0.629], ["Hf", 0.2996, 0.8911, 0.7549], ["O", 0.0466, 0.3896, 0.8295], ["Hf", 0.8706, 0.3384, 0.9349], ["O", 0.9009, 0.8528, 0.4681], ["P", 0.6401, 0.5907, 0.7064], ["O", 0.7372, 0.2921, 0.9583], ["O", 0.5026, 0.3863, 0.7453], ["O", 0.5764, 0.7136, 0.8049], ["O", 0.2971, 0.3003, 0.7096], ["Hf", 0.1905, 0.0454, 0.8451], ["O", 0.0895, 0.8036, 0.4893], ["O", 0.016, 0.2397, 0.4958], ["O", 0.1679, 0.1512, 0.5331], ["O", 0.3479, 0.0415, 0.8682], ["O", 0.9083, 0.1262, 0.7587], ["O", 0.9843, 0.4407, 0.4947], ["O", 0.5545, 0.0155, 0.9139], ["O", 0.8843, 0.8733, 0.9822], ["O", 0.8539, 0.0464, 0.8238], ["P", 0.8587, 0.9531, 0.6796], ["P", 0.2235, 0.753, 0.6113], ["O", 0.6878, 0.0879, 0.5995], ["O", 0.943, 0.8075, 0.5387], ["O", 0.4691, 0.8376, 0.8489], ["O", 0.5066, 0.2154, 0.8784], ["O", 0.3308, 0.0162, 0.9579], ["O", 0.9412, 0.2236, 0.8218], ["O", 0.998, 0.2762, 0.8889], ["O", 0.6476, 0.5993, 0.9753], ["O", 0.71, 0.1451, 0.9013], ["Hf", 0.5182, 0.7593, 0.7533], ["O", 0.1442, 0.2214, 0.8413], ["Hf", 0.5669, 0.58, 0.92], ["O", 0.3787, 0.5658, 0.6209], ["O", 0.3874, 0.5426, 0.9186], ["O", 0.0496, 0.7048, 0.8415], ["P", 0.4315, 0.2996, 0.4827], ["O", 0.3625, 0.3719, 0.984], ["O", 0.8777, 0.6933, 0.6148], ["O", 0.5354, 0.5489, 0.6849], ["O", 0.2178, 0.7359, 0.9201], ["O", 0.6527, 0.5417, 0.7461], ["O", 0.7047, 0.752, 0.4916], ["O", 0.8883, 0.5188, 0.8591], ["O", 0.2816, 0.4548, 0.5696], ["O", 0.0546, 0.0641, 0.7991], ["P", 0.59, 0.7192, 0.5035], ["P", 0.0946, 0.7158, 0.9265], ["O", 0.7622, 0.9995, 0.6546], ["P", 0.681, 0.0851, 0.5056], ["O", 0.2801, 0.7667, 0.7882], ["O", 0.2002, 0.3267, 0.7717], ["O", 0.199, 0.4493, 0.8776], ["P", 0.7404, 0.974, 0.6096], ["Hf", 0.7546, 0.9155, 0.8406], ["O", 0.1666, 0.6228, 0.7355], ["O", 0.6051, 0.0185, 0.4799], ["Hf", 0.2408, 0.3942, 0.8232], ["O", 0.2168, 0.6435, 0.5863], ["P", 0.0606, 0.3567, 0.5117], ["O", 0.3761, 0.2742, 0.5216], ["O", 0.9671, 0.2243, 0.9596], ["P", 0.8568, 0.8449, 0.7493], ["O", 0.0014, 0.5929, 0.676], ["O", 0.1272, 0.1898, 0.7251], ["O", 0.4913, 0.7599, 0.6344], ["O", 0.7416, 0.5757, 0.6812], ["P", 0.3967, 0.8534, 0.4937], ["O", 0.4484, 0.3273, 0.6482], ["O", 0.4119, 0.8828, 0.5354], ["O", 0.5171, 0.6487, 0.8692], ["O", 0.1801, 0.3613, 0.499], ["Hf", 0.2787, 0.6138, 0.7747], ["P", 0.9343, 0.1084, 0.8006], ["O", 0.5964, 0.1425, 0.5383], ["Hf", 0.2422, 0.2981, 0.5528], ["O", 0.7948, 0.9233, 0.7169], ["P", 0.033, 0.2764, 0.8467], ["Hf", 0.2763, 0.4, 0.9282], ["O", 0.8542, 0.9562, 0.5943], ["O", 0.0345, 0.8088, 0.9039]]}, "structure_after_r2scan": {"lattice_angstrom": [[12.272, 0.0, 0.0], [0.0, 12.272, 0.0], [0.0, 0.0, 34.712]], "sites_fractional": [["Ga", 0.9848, 0.9824, 0.4427], ["Ga", 0.23, 0.264, 0.4249], ["Ga", 0.9951, 0.566, 0.4564], ["Ga", 0.1885, 0.7392, 0.4527], ["Ga", 0.4759, 0.0551, 0.444], ["Ga", 0.736, 0.236, 0.4334], ["Ga", 0.4983, 0.5135, 0.4496], ["Ga", 0.7566, 0.7909, 0.4399], ["Sb", 0.0976, 0.4007, 0.3964], ["Sb", 0.3635, 0.1348, 0.3879], ["Sb", 0.1239, 0.8756, 0.3983], ["Sb", 0.3649, 0.6316, 0.404], ["Sb", 0.6217, 0.3878, 0.3996], ["Sb", 0.8774, 0.1194, 0.3962], ["Sb", 0.6106, 0.8982, 0.3983], ["Sb", 0.8639, 0.6334, 0.4008], ["Ga", 0.0056, 0.2556, 0.353], ["Ga", 0.2461, 0.9941, 0.3512], ["Ga", 0.9973, 0.7488, 0.3545], ["Ga", 0.2521, 0.5009, 0.3559], ["Ga", 0.5051, 0.2565, 0.352], ["Ga", 0.7459, 0.996, 0.3522], ["Ga", 0.499, 0.7461, 0.3573], ["Ga", 0.7523, 0.5017, 0.3535], ["Sb", 0.125, 0.125, 0.3093], ["Sb", 0.375, 0.375, 0.3093], ["Sb", 0.125, 0.625, 0.3093], ["Sb", 0.375, 0.875, 0.3093], ["Sb", 0.625, 0.125, 0.3093], ["Sb", 0.875, 0.375, 0.3093], ["Sb", 0.625, 0.625, 0.3093], ["Sb", 0.875, 0.875, 0.3093], ["Ga", 0.0, 0.0, 0.2652], ["Ga", 0.25, 0.25, 0.2652], ["Ga", 0.0, 0.5, 0.2652], ["Ga", 0.25, 0.75, 0.2652], ["Ga", 0.5, 0.0, 0.2652], ["Ga", 0.75, 0.25, 0.2652], ["Ga", 0.5, 0.5, 0.2652], ["Ga", 0.75, 0.75, 0.2652], ["Sb", 0.125, 0.375, 0.221], ["Sb", 0.375, 0.125, 0.221], ["Sb", 0.125, 0.875, 0.221], ["Sb", 0.375, 0.625, 0.221], ["Sb", 0.625, 0.375, 0.221], ["Sb", 0.875, 0.125, 0.221], ["Sb", 0.625, 0.875, 0.221], ["Sb", 0.875, 0.625, 0.221], ["Ga", 0.0, 0.25, 0.1768], ["Ga", 0.25, 0.0, 0.1768], ["Ga", 0.0, 0.75, 0.1768], ["Ga", 0.25, 0.5, 0.1768], ["Ga", 0.5, 0.25, 0.1768], ["Ga", 0.75, 0.0, 0.1768], ["Ga", 0.5, 0.75, 0.1768], ["Ga", 0.75, 0.5, 0.1768], ["Sb", 0.125, 0.125, 0.1326], ["Sb", 0.375, 0.375, 0.1326], ["Sb", 0.125, 0.625, 0.1326], ["Sb", 0.375, 0.875, 0.1326], ["Sb", 0.625, 0.125, 0.1326], ["Sb", 0.875, 0.375, 0.1326], ["Sb", 0.625, 0.625, 0.1326], ["Sb", 0.875, 0.875, 0.1326], ["Ga", 0.0022, 0.9991, 0.0889], ["Ga", 0.2473, 0.2516, 0.0905], ["Ga", 0.9953, 0.5051, 0.0893], ["Ga", 0.248, 0.7547, 0.0875], ["Ga", 0.4982, 0.0004, 0.0876], ["Ga", 0.7443, 0.2537, 0.0869], ["Ga", 0.5097, 0.4926, 0.0882], ["Ga", 0.747, 0.7523, 0.0898], ["Sb", 0.113, 0.3683, 0.0477], ["Sb", 0.3773, 0.1369, 0.0457], ["Sb", 0.1319, 0.8869, 0.0411], ["Sb", 0.383, 0.6262, 0.0457], ["Sb", 0.628, 0.3783, 0.0376], ["Sb", 0.863, 0.1131, 0.0462], ["Sb", 0.6264, 0.8725, 0.0426], ["Sb", 0.8749, 0.6363, 0.046], ["Ga", 0.0114, 0.2139, 0.0081], ["Ga", 0.241, 0.0395, 0.9994], ["Ga", 0.965, 0.7953, 0.0058], ["Ga", 0.269, 0.4686, 0.0134], ["Ga", 0.4645, 0.2814, 0.9976], ["Ga", 0.7697, 0.9726, 0.9976], ["Ga", 0.5498, 0.7094, 0.0017], ["Ga", 0.7542, 0.5229, 0.9981], ["O", 0.8937, 0.8632, 0.6576], ["O", 0.284, 0.0118, 0.794], ["O", 0.742, 0.0202, 0.5268], ["O", 0.6551, 0.8934, 0.6003], ["O", 0.3122, 0.5346, 0.6853], ["O", 0.3896, 0.1289, 0.648], ["Hf", 0.0397, 0.057, 0.7323], ["P", 0.2583, 0.5505, 0.5961], ["Hf", 0.1145, 0.2068, 0.9309], ["Hf", 0.864, 0.6849, 0.6679], ["O", 0.7156, 0.1862, 0.4829], ["O", 0.7083, 0.5792, 0.8948], ["O", 0.1655, 0.1573, 0.4576], ["Hf", 0.4855, 0.8469, 0.581], ["Hf", 0.4522, 0.9979, 0.8193], ["O", 0.9545, 0.9109, 0.7499], ["Hf", 0.6157, 0.2883, 0.9154], ["O", 0.4581, 0.9161, 0.766], ["O", 0.1189, 0.0873, 0.8921], ["P", 0.1765, 0.3111, 0.7253], ["Hf", 0.9422, 0.8358, 0.5918], ["O", 0.1361, 0.6034, 0.4551], ["P", 0.0927, 0.1506, 0.493], ["O", 0.6116, 0.9928, 0.822], ["P", 0.0205, 0.8288, 0.8554], ["O", 0.5004, 0.217, 0.9501], ["O", 0.1249, 0.3671, 0.9431], ["P", 0.9608, 0.789, 0.4948], ["O", 0.855, 0.7467, 0.7236], ["O", 0.0714, 0.6164, 0.9061], ["O", 0.3592, 0.5007, 0.8029], ["O", 0.1738, 0.5104, 0.6251], ["O", 0.4761, 0.1617, 0.8064], ["Hf", 0.3952, 0.6801, 0.6652], ["O", 0.909, 0.8707, 0.8476], ["P", 0.7554, 0.5028, 0.8635], ["P", 0.4644, 0.261, 0.8321], ["O", 0.7251, 0.947, 0.8939], ["O", 0.4981, 0.4004, 0.4862], ["O", 0.6008, 0.7267, 0.7057], ["O", 0.661, 0.7804, 0.8468], ["O", 0.5321, 0.3587, 0.8194], ["Hf", 0.0477, 0.5551, 0.8535], ["O", 0.4212, 0.6202, 0.7481], ["O", 0.4797, 0.2004, 0.4684], ["O", 0.5672, 0.6033, 0.4876], ["P", 0.557, 0.1164, 0.5766], ["O", 0.688, 0.5068, 0.827], ["O", 0.0237, 0.0476, 0.4902], ["O", 0.7713, 0.8505, 0.7791], ["O", 0.6855, 0.0305, 0.9584], ["O", 0.3746, 0.9486, 0.4616], ["Hf", 0.4148, 0.4143, 0.6948], ["Hf", 0.3949, 0.1153, 0.9166], ["O", 0.3089, 0.8408, 0.5909], ["O", 0.3403, 0.3423, 0.4495], ["O", 0.2372, 0.7324, 0.6476], ["O", 0.4764, 0.7187, 0.9544], ["O", 0.2249, 0.5444, 0.969], ["O", 0.2961, 0.775, 0.4889], ["Hf", 0.5243, 0.4986, 0.7865], ["Hf", 0.3219, 0.6636, 0.9528], ["O", 0.163, 0.9649, 0.7222], ["O", 0.2811, 0.2451, 0.9179], ["O", 0.7571, 0.3842, 0.8832], ["O", 0.1576, 0.5592, 0.81], ["O", 0.0576, 0.3574, 0.552], ["O", 0.5059, 0.2179, 0.5945], ["O", 0.1041, 0.8261, 0.603], ["O", 0.3053, 0.2613, 0.5992], ["O", 0.1308, 0.1382, 0.984], ["P", 0.6604, 0.0351, 0.9151], ["P", 0.5429, 0.7464, 0.8424], ["O", 0.5594, 0.74, 0.5431], ["O", 0.0318, 0.7195, 0.9651], ["Hf", 0.1386, 0.5417, 0.6824], ["O", 0.3432, 0.2921, 0.8335], ["O", 0.8571, 0.477, 0.9632], ["O", 0.1145, 0.903, 0.8437], ["O", 0.4965, 0.7901, 0.4759], ["O", 0.1067, 0.3923, 0.7018], ["O", 0.4905, 0.0168, 0.5832], ["O", 0.9354, 0.0482, 0.6839], ["O", 0.378, 0.7973, 0.7092], ["O", 0.9264, 0.6716, 0.4906], ["O", 0.5502, 0.4326, 0.9216], ["P", 0.4007, 0.2287, 0.6255], ["Hf", 0.2908, 0.9077, 0.7497], ["O", 0.0351, 0.3998, 0.8265], ["Hf", 0.8645, 0.3487, 0.9329], ["O", 0.8915, 0.8623, 0.4652], ["P", 0.628, 0.6017, 0.7023], ["O", 0.7322, 0.294, 0.9541], ["O", 0.4901, 0.4025, 0.7433], ["O", 0.5344, 0.6887, 0.8018], ["O", 0.2907, 0.3088, 0.7074], ["Hf", 0.1824, 0.0554, 0.8422], ["O", 0.0791, 0.8135, 0.4872], ["O", 0.0061, 0.2502, 0.4919], ["O", 0.1561, 0.1634, 0.5305], ["O", 0.3398, 0.0513, 0.864], ["O", 0.8989, 0.1421, 0.7558], ["O", 0.9698, 0.4495, 0.4916], ["O", 0.5358, 0.0204, 0.9096], ["O", 0.8736, 0.8831, 0.9806], ["O", 0.8378, 0.0563, 0.8187], ["P", 0.8469, 0.966, 0.6767], ["P", 0.2172, 0.7719, 0.6058], ["O", 0.6739, 0.1, 0.597], ["O", 0.9324, 0.8259, 0.5362], ["O", 0.4614, 0.8406, 0.843], ["O", 0.4953, 0.2317, 0.8741], ["O", 0.3159, 0.0316, 0.9538], ["O", 0.9303, 0.2307, 0.8209], ["O", 0.9927, 0.2875, 0.8862], ["O", 0.6399, 0.6066, 0.9759], ["O", 0.6936, 0.1452, 0.898], ["Hf", 0.4974, 0.7637, 0.7491], ["O", 0.1348, 0.2319, 0.8359], ["Hf", 0.5597, 0.588, 0.9215], ["O", 0.3667, 0.5817, 0.6138], ["O", 0.3774, 0.5555, 0.9186], ["O", 0.0363, 0.7152, 0.8385], ["P", 0.4206, 0.3038, 0.4804], ["O", 0.3548, 0.3777, 0.9816], ["O", 0.8744, 0.7087, 0.6108], ["O", 0.5282, 0.5537, 0.6797], ["O", 0.2058, 0.7567, 0.9285], ["O", 0.6399, 0.5569, 0.7427], ["O", 0.6952, 0.762, 0.4891], ["O", 0.8795, 0.5305, 0.8585], ["O", 0.2671, 0.4731, 0.5627], ["O", 0.0412, 0.0713, 0.7964], ["P", 0.5831, 0.7201, 0.5001], ["P", 0.0842, 0.7254, 0.9266], ["O", 0.7503, 0.0115, 0.6517], ["P", 0.6674, 0.0868, 0.5037], ["O", 0.2699, 0.7811, 0.782], ["O", 0.1858, 0.3514, 0.7666], ["O", 0.1939, 0.4541, 0.8741], ["P", 0.7301, 0.9873, 0.6062], ["Hf", 0.745, 0.9215, 0.8367], ["O", 0.1651, 0.6221, 0.7297], ["O", 0.5917, 0.0211, 0.4779], ["Hf", 0.2327, 0.4046, 0.8204], ["O", 0.2075, 0.6642, 0.5799], ["P", 0.0481, 0.3672, 0.5082], ["O", 0.3616, 0.2819, 0.5191], ["O", 0.9602, 0.2349, 0.9579], ["P", 0.846, 0.8543, 0.7452], ["O", 0.9916, 0.6033, 0.6727], ["O", 0.1213, 0.1991, 0.7239], ["O", 0.4815, 0.7652, 0.6295], ["O", 0.7311, 0.5907, 0.6777], ["P", 0.3894, 0.8552, 0.4896], ["O", 0.4438, 0.3305, 0.6467], ["O", 0.4143, 0.8942, 0.5298], ["O", 0.51, 0.6604, 0.8714], ["O", 0.1674, 0.3739, 0.4956], ["Hf", 0.2644, 0.6261, 0.7725], ["P", 0.922, 0.1193, 0.7977], ["O", 0.5825, 0.1487, 0.5351], ["Hf", 0.2291, 0.3121, 0.5496], ["O", 0.7825, 0.9333, 0.7136], ["P", 0.0247, 0.2867, 0.8439], ["Hf", 0.2672, 0.413, 0.9277], ["O", 0.8454, 0.974, 0.5919], ["O", 0.0281, 0.8166, 0.9015]]}, "definitions": "The barrier for holes is the channel's valence edge less the insulator's, and that for electrons is the insulator's conduction edge less the channel's. By our own rule, the glass's valence edge passes over one filled level for every 20 anions, which in oxides usually puts it 0.2 to 0.7 eV under the highest, and with nitrogen can put it further. Its conduction edge passes over up to as many empty levels that are spread over fewer than ten atoms.", "run_times": ["r²SCAN and HSE06 on the channel's crystal in our DFT code (8 atoms): 64 s on 16 vCPUs (AMD EPYC).", "melt, quench and vibrations of the glass with PET-MAD, 6 runs (104 atoms): 1,494 to 1,848 s each on 4 vCPUs (AMD EPYC).", "r²SCAN relaxation of the glass in our DFT code, 6 runs (104 atoms): 165 to 645 s each on 16 vCPUs (AMD EPYC, Intel Xeon).", "levels of the glass in our DFT code, once with HSE06 and twice with dielectric-dependent PBE0, 6 runs (104 atoms): 415 to 674 s each on 16 vCPUs (AMD EPYC, Intel Xeon).", "melt and quench of the insulator on the channel with PET-MAD, 10 runs (256 atoms): 584 to 1,584 s each on 16 vCPUs (AMD EPYC, Intel Xeon).", "r²SCAN relaxation of the stack in our DFT code, 10 runs (256 atoms): 396 to 1,062 s each on 16 vCPUs (AMD EPYC, Intel Xeon)."]}